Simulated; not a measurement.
{"formula": "AgIr(SO4)2", "space_group": "C2/m", "property": "point defect", "of": {"defect": "Sr on Ag's site"}, "method": {"name": "DD-RSH-CAM supercell at one k-point, with the atoms held where r²SCAN left them after a search in PBEsol, and corrected for its size", "program": "VASP 6.6.1, with our DFT code for the band gap and the permittivities, and pydefect 0.10.1 for the correction", "known_error": "Seventeen donors' levels were 0.19 eV from measured ones on average, but the six deeper than 0.1 eV were 0.4 off and the worst 1.7."}, "notes": ["Charges from +1 to −1 were calculated, in a supercell of 96 atoms whose images lie 10.5 Å apart. There, at one mean-value k-point, away from Γ, VASP relaxed ten defect structures with PBEsol, and then, with r²SCAN, the best at each charge that the defect held. A relaxation stops, often at its first step in the second functional, once it is predicted to gain under 4 meV more in the first or 8 meV in the second, and that gain is counted. One that runs out of steps may have up to 50 meV left. The size correction (after Kumagai and Oba) uses a static permittivity of 5.0 to 9.9 by axis.", "Only the nearest neighbours are listed, so longer bonds may be left out.", "The remaining notes are on the crystal's structure and ground state.", "r²SCAN puts Cu's and Ag's filled d levels too high, so such a compound's gap is typically 0.8 to 1.5 eV too narrow, and can close."], "caution": "Some of these results are doubtful; see the notes after them.", "values": {"host_band_gap_eV": 5.88, "stable_charges": [1, 0], "further_charges_may_be_stable": true, "transition_levels": [{"charges": "+1/0", "above_valence_band_eV": 3.63, "below_conduction_band_eV": 2.24}]}, "structure": {"cell": {"a": 7.971, "b": 5.164, "c": 7.334, "beta": 93.21}, "sites": [["Ag", "2a", 0, 0, 0], ["Ir", "2c", 0, 0, 0.5], ["S", "4i", 0.3666, 0, 0.7143], ["O", "4i", 0.2544, 0, 0.5464], ["O", "4i", 0.2884, 0, 0.8865], ["O", "8j", 0.0209, 0.2643, 0.2932]], "relaxed_in": "r²SCAN", "starting_structure": "a calculated one, made by putting other elements into a structure from the Materials Project or the Crystallography Open Database and relaxing it with the learned potential PET-OMat"}, "ground_state": {"method": "r²SCAN", "program": "our DFT code", "energy_above_hull_meV_per_atom": 0, "magnetic_order": "none"}, "notes_on_the_results": {"notes": ["VASP then ran DD-RSH-CAM on two of the defect's structures and on the perfect cell, with the atoms held. Those are the states that were stable in r²SCAN or might become so, and the hybrid hasn't tested any other charge. The valence-band top is the perfect cell's highest level, moved by r²SCAN's step from its k-point to the true top, and the gap of 5.9 eV is DD-RSH-CAM's by our DFT code. These values leave out spin–orbit coupling, which hardly changes the ground state's gap. DD-RSH-CAM's share of exact exchange falls from 100% at short range to 28% at long range, which is the inverse of the crystal's electronic permittivity, and is half way between at 0.3 Å. Where a band edge is made of d levels whose shell isn't full, DD-RSH-CAM's gap can be far too wide: by 1 to 3 eV in the monoxides from MnO to NiO (Liu et al., 2020, J. Phys.: Condens. Matter 32, 015502). In our tests it is 0.7 eV too wide in TiO₂, whose shell is empty, and in LiCoO₂, whose cobalt has no moment, it is 6.5 eV where HSE06 gives 4.2.", "As the Fermi level rises through the gap, the defect's charge goes from +1 to 0. (+1/0) lies 3.63 eV above the valence-band top and 2.24 eV below the conduction-band bottom. No negative state was found to be stable in the gap.", "Counting from the valence-band top, the study from r²SCAN's energies, in HSE06's gap of 3.6 eV, has (+1/0) at 2.48 eV. That puts (+1/0) 1.14 eV below HSE06's conduction-band bottom.", "At a charge of +1, it has 10 O at 2.49 to 2.99 Å, where Ag had 8 O at 2.49 to 3.17 Å. At a charge of 0, with one unpaired electron and 88% of the atoms' spin on one Ir, it has 10 O at 2.51 to 2.99 Å, where Ag had 8 O at 2.49 to 3.17 Å.", "At a charge of −1 the extra electrons spread widely from each of the search's usual starting structures that settled in PBEsol, whose conduction band lies too low. A DX centre isn't ruled out."]}, "run_times": {"this_property": ["Our DFT code, r²SCAN DFPT permittivity and Born charges with their ground state (12 atoms, 96 k-points, further k-points of its own for the field's response): 25 s on 16 vCPUs (AMD EPYC).", "Our DFT code, RPA@r²SCAN dielectric matrix at one q-point with its ground state (12 atoms, 4 k-points, 629 empty bands, 150 eV screening cutoff): 10 s on 16 vCPUs (Intel Xeon).", "Our DFT code, DD-RSH-CAM single point (12 atoms, 64 k-points): 1.7 min on 16 vCPUs (Intel Xeon).", "Our DFT code, DD-RSH-CAM's screened stand-in single point with band energies (12 atoms, 64 k-points, bands at 3 k-points): 88 s on 16 vCPUs (Intel Xeon).", "Our DFT code, r²SCAN single point (12 atoms, 64 k-points): 7 s on 4 vCPUs (Intel Xeon 6975P-C).", "Our DFT code, HSE06 single point with band energies (12 atoms, 64 k-points, bands at 3 k-points): 55 s on 16 vCPUs (Intel Xeon).", "Our DFT code, r²SCAN single point with band energies (12 atoms, 147 k-points, bands at 4 k-points): 7 s on 4 vCPUs (AMD EPYC 9R45).", "Our DFT code, r²SCAN DFPT Γ-point phonons, permittivity and Born charges with their ground state (12 atoms, 96 k-points, further k-points of its own for the field's response): 40 s on 16 vCPUs (AMD EPYC).", "pydefect, finite-size charge corrections, 10 runs: 2 to 4 s each on 4 vCPUs, summing to 29 s.", "Its runs, timed or not, include those on the perfect crystal, and the semilocal search for the defect's structures."]}}